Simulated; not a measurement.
{"formula": "Ca3InP3", "space_group": "Pnma", "property": "electronic permittivity and Born charges", "method": {"name": "HSE06 perturbation theory, with the ions held, on the structure from r²SCAN", "program": "dft", "known_error": "In our tests of HSE06 on 19 crystals without moments, the electronic permittivity was typically 2% from the measured one, and at worst 35% too low."}, "notes": ["Those differ slightly, which adds to the error of any difference between the runs, and can by itself fail a check.", "The indices and the reflectance, at normal incidence, hold well below the gap and above the vibrations, and the polarisability is by Clausius and Mossotti's relation. A single permittivity is a mean over directions, and the single index and the reflectance follow from the mean electronic permittivity. The principal indices are listed lowest first, and the birefringence is their spread.", "Tensors have x along a and y in the plane of a and b, and a Born tensor is that of the atom at its site's listed position, with a row for each direction of the field. An element's sites are numbered in the structure's order.", "The structure's stability wasn't tested in HSE06.", "The remaining notes are on the crystal's structure and ground state.", "The gap in r²SCAN is typically 20 to 30% too narrow, by our tests."], "caution": "Some of these results are doubtful; see the notes after them.", "values": {"electronic_permittivity": 7.9, "refractive_index": 2.81, "principal_refractive_indices": [2.779, 2.827, 2.828], "birefringence": 0.049, "reflectance_below_the_gap": 0.226, "electronic_polarisability_Å3_per_formula_unit": 28.1, "electronic_permittivity_tensor": [[7.72, 0, 0], [0, 7.99, 0], [0, 0, 8.0]], "born_charges_e": [{"site": "Ca1", "mean": 2.49, "tensor": [[2.71, 0, -0.09], [0, 2.27, 0], [-0.54, 0, 2.48]]}, {"site": "Ca2", "mean": 2.06, "tensor": [[2.13, 0, -0.31], [0, 2.29, 0], [-0.05, 0, 1.74]]}, {"site": "Ca3", "mean": 2.4, "tensor": [[2.08, 0, -0.3], [0, 2.39, 0], [0.11, 0, 2.72]]}, {"site": "In", "mean": 2.26, "tensor": [[2.11, 0, 0.05], [0, 2.55, 0], [-0.22, 0, 2.11]]}, {"site": "P1", "mean": -3.09, "tensor": [[-2.93, 0, -0.28], [0, -3.67, 0], [-0.1, 0, -2.66]]}, {"site": "P2", "mean": -3.03, "tensor": [[-2.9, 0, -0.09], [0, -2.51, 0], [0.24, 0, -3.67]]}, {"site": "P3", "mean": -3.08, "tensor": [[-3.19, 0, 0.1], [0, -3.32, 0], [0.31, 0, -2.72]]}]}, "structure": {"cell": {"a": 12.064, "b": 4.145, "c": 13.512}, "sites": [["Ca", "4c", 0.0665, 0.25, 0.1016], ["Ca", "4c", 0.2698, 0.25, 0.2896], ["Ca", "4c", 0.3471, 0.25, 0.0053], ["In", "4c", 0.0508, 0.25, 0.7], ["P", "4c", 0.0511, 0.25, 0.367], ["P", "4c", 0.1028, 0.25, 0.8865], ["P", "4c", 0.2526, 0.25, 0.6287]], "relaxed_in": "r²SCAN", "starting_structure": "a calculated one from the Materials Project"}, "ground_state": {"method": "r²SCAN", "program": "dft", "energy_above_hull_meV_per_atom": 0, "magnetic_order": "none"}, "notes_on_the_results": {"notes": ["The field's k-mesh was a little too coarse. So HSE06's response is corrected by two thirds of the change that r²SCAN shows from that mesh to a converged one, since HSE06's electronic permittivity changed by about that share in our tests. Uncorrected, the mean electronic permittivity is 7.68.", "Where the gap without exact exchange is narrow or closed, as it is here, HSE06's electronic permittivity can be far off."]}, "run_times": {"this_property": ["HSE06 single point (28 atoms, 12 k-points): 45 s on 16 vCPUs (AMD EPYC).", "HSE06 DFPT permittivity and Born charges with their ground state (28 atoms, 12 k-points): 43 min on 32 vCPUs (AMD EPYC).", "r²SCAN DFPT permittivity and Born charges with their ground state (28 atoms, 12 k-points): 2.4 min on 16 vCPUs (AMD EPYC).", "r²SCAN DFPT permittivity and Born charges with their ground state (28 atoms, 40 k-points, 176-point k-mesh for the density and further k-points of its own for the field's response): 4.3 min on 16 vCPUs (AMD EPYC).", "Together these used 25 vCPU-hours."]}}